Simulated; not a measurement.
{"formula": "CeB6", "space_group": "Pm-3m", "property": "sound speeds, the Debye temperature, and rough estimates of the thermal conductivity", "method": {"name": "Christoffel's equation for sound, starting from the crystal as relaxed in AM05", "program": "VASP 6.6.1", "run_in": "AM05", "by_quantity": ["Debye temperature, longitudinal speed of sound, transverse speed of sound: AM05, from the elastic constants"], "in_general": "The elastic constants, from strained cells in the ground state's own method, give the speeds and the Debye temperature. Cahill's model gives the conductivity of a glass, and Slack's formula a rough one for the crystal, with no scattering calculated and the anharmonicity guessed from Poisson's ratio. In our test on 51 measured crystals, with r²SCAN's elastic constants, Slack's was typically off by a factor of 2.6, either way. The ground state's own program gives the stresses. Our own scripts fit the elastic constants to them, and apply the published formulas."}, "structure": {"cell": {"a": 4.087}, "sites": [["Ce", "1a", 0, 0, 0], ["B", "6f", 0.1983, 0.5, 0.5]], "relaxed_in": "AM05", "starting_structure": "a measured one from the Crystallography Open Database"}, "values": {"longitudinal_sound_speed_of_a_polycrystal_in_km/s": 8.26, "shear_sound_speed_of_a_polycrystal_in_km/s": 4.93, "Debye_mean_of_the_sound_speeds_in_km/s": 5.23, "highest_sound_speed_in_any_direction_in_km/s": 10.05, "lowest_sound_speed_in_any_direction_in_km/s": 3.82, "acoustic_impedance_of_a_polycrystal_in_MRayl": 41.2, "Debye_temperature_from_the_elastic_constants_in_K": 729, "least_lattice_thermal_conductivity_at_300_K_by_Cahill's_model_in_W/(m_K)": 1.58, "lattice_thermal_conductivity_at_300_K_by_Slack's_formula_in_W/(m_K)": null}, "notes_on_the_results": {"notes": ["Sound, from the elastic constants by VASP's AM05: in a polycrystal 8.26 km/s lengthwise and 4.93 in shear, from a bulk modulus of 179 GPa, a shear modulus of 121 GPa and a density of 4.98 g/cm³. Its acoustic impedance is 41.2 MRayl.", "The three waves' speeds in km/s are 10.05, 3.82 and 3.82 along a. Over all directions they range from 3.82 to 10.05.", "Debye temperature: 729 K, from a mean speed of 5.23 km/s, which is over the single crystal's directions and weights the slowest waves most.", "Cahill's model gives 1.58 W/(m K) at 300 K for the conductivity that its lattice would have as a glass, which is roughly the least that it could have.", "In AM05 it is a metal, whose electrons carry and scatter heat, so Slack's estimate is left out."]}, "run_times": {"this_calculation": ["The learned potential PET-OMat, finite-difference Hessian to precondition DFT's relaxation, 3 runs (7 atoms): 8 to 10 s each on 4 vCPUs (AMD EPYC), summing to 27 s.", "VASP, AM05 relaxation in a fixed cell for the elastic constants, 3 runs (7 atoms, 17×17×17 k-mesh, spin-polarised): from 88 s (2 steps) to 13 min (3 steps) on 16 vCPUs (AMD EPYC), summing to 22 min.", "Together these used 5.8 vCPU-hours."]}}